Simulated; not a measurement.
{"formula": "Ba2Ag3Zn4Sn", "space_group": "P-4m2", "property": "plasma frequency and Fermi velocity", "method": {"name": "r²SCAN", "program": "The DFT code and BoltzTraP2 26.3.1", "known_error": "In our tests on 28 metals, its plasma frequencies missed the measured ones by 13% in the median and were mostly too high, most of all in the magnets Fe and FeSn, at 1.7 and 2.6 times the measured."}, "notes": ["BoltzTraP2 interpolated the bands from 1440 irreducible k-points. The sums over the Fermi surface are at 300 K, without spin–orbit coupling. The plasma frequency is Drude's, unscreened. All electrons are taken to have one mean free path λ, which isn't calculated. Correlations that make electrons heavier are left out."], "structure": {"cell": {"a": 4.669, "c": 10.89}, "sites": [["Ba", "2g", 0, 0.5, 0.2549], ["Ag", "1a", 0, 0, 0], ["Ag", "2g", 0, 0.5, 0.6175], ["Zn", "1c", 0.5, 0.5, 0.5], ["Zn", "1d", 0, 0, 0.5], ["Zn", "2g", 0, 0.5, 0.8636], ["Sn", "1b", 0.5, 0.5, 0]], "relaxed_in": "r²SCAN", "starting_structure": "a calculated one from the Alexandria database"}, "values": {"plasma_frequency_eV": 3.55, "rms_fermi_velocity_1e5_m_per_s": 4.87, "resistivity_times_mean_free_path_1e-16_ohm_m2": 21.2, "lowest_plasma_frequency_eV": 2.56, "highest_plasma_frequency_eV": 3.95, "resistivity_times_mean_free_path_along_best_axis_1e-16_ohm_m2": 16.9, "resistivity_times_mean_free_path_along_worst_axis_1e-16_ohm_m2": 43.7}, "ground_state": {"method": "r²SCAN", "program": "dft", "energy_above_hull_meV_per_atom": 87, "magnetic_order": "none"}, "notes_on_the_results": {"notes": ["The plasma frequency is 3.95 eV in the ab plane and 2.56 along c, with a root mean square of 3.55. On their own k-mesh, these sums have 0.48 states per eV and atom at the Fermi level.", "The resistivity times λ is 16.9 × 10⁻¹⁶ Ω m² in the ab plane and 43.7 along c, with a harmonic mean of 21.2."]}, "run_times": {"this_property": ["r²SCAN single point with band energies (10 atoms, 196 k-points, bands at 40 k-points): 25 s on 4 vCPUs (AMD EPYC).", "r²SCAN single point with band energies, 9 runs (10 atoms, 196 k-points): from 16 s (bands at 98 k-points) to 47 s (bands at 720 k-points) on 16 vCPUs (AMD EPYC), summing to 5.1 min.", "BoltzTraP2, band interpolation and Boltzmann transport, 5 runs (10 atoms, 7 bands): from 3 s (40 irreducible k-points) to 15 s (1,440 irreducible k-points) on 4 vCPUs (AMD EPYC), summing to 31 s.", "Together these used 86 vCPU-minutes."]}}